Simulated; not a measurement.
{"formula": "C9H17B10NO", "space_group": "P-1", "property": "effective masses", "method": {"name": "r²SCAN+rVV10 without spin–orbit coupling or phonons, as the bare bands' conductivity masses, averaged over each edge's carriers at 300 K", "program": "The DFT code and BoltzTraP2 26.3.1"}, "notes": ["A carrier's mass is the harmonic mean over directions.", "The distance to the next band is the least at one k-point, among the states within 0.1 eV of the edge.", "A density-of-states mass gives the effective density of states at 300 K, and can lie under the conductivity mass where a band isn't parabolic.", "Values are capped at 50 mₑ. A heavier mass is only rough, and the interpolation's noise can make it far too light.", "Coordinates of k are in the reciprocal axes of the conventional cell.", "The remaining notes are on the crystal's structure and ground state.", "In a crystal of molecules, the gap in r²SCAN+rVV10 was typically 35 to 45% narrower than by G₀W₀ in our tests."], "values": {"electron_mass_mₑ": 8.8, "electron_masses_by_direction_mₑ": {"at 13° from [1−10]": 4.5, "at 25° from [111]": 9.0, "at 15° from [11−1]": "over 50"}, "electron_density_of_states_mass_mₑ": 8.2, "effective_density_of_conduction_states_at_300_K_per_cm3": 5.9e+20, "conduction_bottom_at": "Γ", "distance_to_the_next_conduction_band_eV": 0.0, "hole_mass_mₑ": 29, "hole_masses_by_direction_mₑ": {"at 20° from b": 14, "at 28° from the normal to the bc plane": 33, "normal to the ab plane": "over 50"}, "hole_density_of_states_mass_mₑ": 15, "effective_density_of_valence_states_at_300_K_per_cm3": 1.5e+21, "valence_top_at": "zone-boundary point k = (0, 0, 0.5)", "distance_to_the_next_valence_band_eV": 0.01}, "structure": {"cell": {"a": 6.942, "b": 9.495, "c": 12.169, "alpha": 104.86, "beta": 105.31, "gamma": 104.8}, "sites": [["C", "2i", 0.0296, 0.4778, 0.2614], ["C", "2i", 0.0415, 0.3943, 0.6764], ["C", "2i", 0.1383, 0.3978, 0.3514], ["C", "2i", 0.2134, 0.1382, 0.6067], ["C", "2i", 0.2355, 0.2205, 0.7247], ["C", "2i", 0.328, 0.0393, 0.5891], ["C", "2i", 0.3698, 0.2021, 0.8236], ["C", "2i", 0.4648, 0.0223, 0.6871], ["C", "2i", 0.4842, 0.1037, 0.8045], ["H", "2i", 0.0579, 0.1213, 0.3358], ["H", "2i", 0.0521, 0.2439, 0.9626], ["H", "2i", 0.1367, 0.3642, 0.8378], ["H", "2i", 0.1085, 0.1516, 0.5303], ["H", "2i", 0.1461, 0.4436, 0.4442], ["H", "2i", 0.1536, 0.5907, 0.1194], ["H", "2i", 0.2161, 0.952, 0.9324], ["H", "2i", 0.2677, 0.6378, 0.937], ["H", "2i", 0.2564, 0.7157, 0.7122], ["H", "2i", 0.2605, 0.0972, 0.1345], ["H", "2i", 0.3085, 0.9744, 0.497], ["H", "2i", 0.3846, 0.2651, 0.9152], ["H", "2i", 0.4082, 0.6449, 0.3757], ["H", "2i", 0.4117, 0.9097, 0.1181], ["H", "2i", 0.4816, 0.3516, 0.393], ["H", "2i", 0.4464, 0.0552, 0.3274], ["H", "2i", 0.4911, 0.4311, 0.1606], ["B", "2i", 0.0804, 0.8306, 0.8719], ["B", "2i", 0.0783, 0.2058, 0.28], ["B", "2i", 0.078, 0.2856, 0.068], ["B", "2i", 0.1131, 0.6542, 0.8804], ["B", "2i", 0.1154, 0.7054, 0.7499], ["B", "2i", 0.1404, 0.4835, 0.1531], ["B", "2i", 0.1972, 0.1992, 0.1674], ["B", "2i", 0.2999, 0.5201, 0.3051], ["B", "2i", 0.3323, 0.3438, 0.3139], ["B", "2i", 0.3334, 0.3939, 0.1829], ["O", "2i", 0.0202, 0.3644, 0.5694], ["N", "2i", 0.1276, 0.3251, 0.7504]], "relaxed_in": "r²SCAN+rVV10", "starting_structure": "a measured one from the Crystallography Open Database"}, "ground_state": {"method": "r²SCAN+rVV10", "program": "dft", "energy_above_hull_meV_per_atom": 239, "magnetic_order": "none"}, "notes_on_the_results": {"notes": ["Electrons, whose edge lies at Γ: 4.55 mₑ at 13° from [1−10], 8.99 at 25° from [111] and 110 at 15° from [11−1], with a harmonic mean of 8.82. Their density-of-states mass, with all bands and valleys, is 8.17 mₑ. At the edge's own wavevector, the next band lies 0.08 eV higher. Among the states within 0.1 eV of the edge, that vertical distance falls to zero.", "The valence band comes within 0.02 eV of its top at Γ too.", "Holes, whose edge lies at the zone-boundary point k = (0, 0, 0.5): 14.4 mₑ at 20° from b, 32.6 at 28° from the normal to the bc plane and 630 normal to the ab plane, with a harmonic mean of 29.4. Their band comes within 0.02 eV of that edge at Γ, where the gap counts as direct. Their density-of-states mass, with all bands and valleys, is 15.4 mₑ. At the edge's own wavevector, the next band lies 0.02 eV lower. Among the states within 0.1 eV of the edge, that vertical distance falls to about 0.01 eV.", "The remaining notes are on the crystal's structure and ground state.", "Its volume ends 7% smaller than in the measured structure from which it began. The calculation leaves out thermal and zero-point expansion."], "on_the_method": {"known_error": "We have no test on crystals of molecules or on bands as narrow as its electrons' and holes', whose masses depend strongly on the functional, and whose real carriers often hop as small polarons."}}, "run_times": {"this_property": ["r²SCAN+rVV10 single point with band energies, 6 runs (76 atoms, 18 k-points): from 18 s (bands at 1 k-point) to 2.1 min (bands at 320 k-points) on 16 vCPUs (Intel Xeon), summing to 5.8 min.", "BoltzTraP2, band interpolation and Boltzmann transport (76 atoms, 5 bands, 310 irreducible k-points): 4 s on 4 vCPUs (AMD EPYC).", "Together these used 93 vCPU-minutes."]}}